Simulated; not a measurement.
{"material": "Fm-3m YH₂(111) on Cmcm Hf₃AlN(001)", "family": "joints between two conductors", "design": {"substrate": "Hf3AlN", "film": "YH2", "fit": 1}, "method": "One abrupt interface between two stoichiometric slabs in vacuum, at 0 K, with the film strained to the substrate. Indices are on the axes of each space group's standard setting. Each crystal was relaxed beforehand in r²SCAN+rVV10 in VASP. The learned potential PET-MAD ranked its faces and endings, and with D3 chose the arrangement, and but for magnetic metals and some other magnets set the film's thinning and inner displacements and each slab's far face, which DFT holds as they are. r²SCAN+rVV10 in our DFT code (PAW, 480 eV, dipole correction) relaxed up to 6 Å on each side of the interface, and the same atoms of each slab alone, for up to three pairs of endings. The values are those of the pair with the highest work of separation less the cost of its two cuts, which is the potential's less what the bare slabs gain in DFT.", "check_against_measurements": {"summary": "The works were compared with published values for 30 pairs. The 6 pairs of solid elements, whose values rest on estimated surface energies, were 0.27 J/m² off (root mean square), but the 24 of a metal on a carbide, nitride or boride, mostly measured as liquid drops and then raised by 28% (the median by which the solid metals' calculated surface energies exceed their liquids' measured surface tensions), were 1.3 J/m² too high on average, and their differences hardly beat predicting none (1.15 against 1.26 J/m²). The work functions of 41 faces, nearly all of elements, were 0.31 eV off, and 0.11 eV too low on average. Works between other compounds, and the distance, are unchecked. About a fifth of the library was added after this comparison: most of its magnets, ordered alloys and semimetals, every crystal of over 24 atoms, and those with Pr, Nd or a noble gas.", "properties": {"work of separation": {"bar": "missed, with an error in a change of 1.18 J/m², against a bar of 0.45 and 1.44 for predicting no change", "least_change_taken_as_resolved": "1.45 J/m²"}, "contact potential": {"bar": "missed, with an error in a change of 0.41 eV, against a bar of 0.30 and 0.82 for predicting no change", "least_change_taken_as_resolved": "0.45 eV"}}}, "warnings": ["Nothing tests whether the two crystals would react, or whether this interface could be grown. Other faces, endings or oxygen contents can give very different values."], "caution": "Some of these results are doubtful; see the notes after them.", "substrate": {"formula": "Hf3AlN", "space_group": "Cmcm", "lattice_lengths_A": [3.295, 11.325, 8.834], "face": "(001)", "cells_in_the_ending": 1, "outer_planes_before_relaxing": "HfAl, Hf at 1.8 Å, N at 2.2 Å, Hf at 2.6 Å", "bare_work_function_eV": 3.99}, "film": {"formula": "YH2", "space_group": "Fm-3m", "lattice_lengths_A": [5.192, 5.192, 5.192], "face": "(111)", "cells_in_the_ending": 1, "outer_planes_before_relaxing": "H, Y at 0.7 Å, H at 1.5 Å, H at 3.0 Å", "note": "The lattice lengths are the unstrained crystal's, and the bare levels the strained film's.", "bare_work_function_eV": 2.83}, "fit": "6 cells of YH₂(111) on 4 of Hf₃AlN(001), with [1-21] along [100], in 74.6 Å² and 132 atoms; the film is strained by +3.6% and +2.8% in the plane and −0.9% along its normal", "values": {"work_of_separation_J_per_m2": 1.85, "shortest_distance_across_A": 1.93, "contact_potential_eV": -1.16}, "standard_errors": {"work_of_separation_J_per_m2": 0.04, "contact_potential_eV": 0.15, "shortest_distance_across_A": 0.04}, "definitions": {"work_of_separation_J_per_m2": "The energy to part the interface into two relaxed slabs, with the film still strained.", "shortest_distance_across_A": "The shortest distance between an atom of the substrate and one of the film.", "contact_potential_eV": "The film's work function less the substrate's, on the bare faces that join.", "standard_errors": "Rough allowances for tied endings, a field in a slab, charge in r²SCAN's bands or a semimetal's gap on the k-mesh. They aren't statistical, and leave out the method's own error."}, "search": ["the learned potential PET-MAD, with D3's dispersion, relaxed 32 placings of 2 pairs of endings, and has a work of separation of 2.06 J/m² for this one", "Hf₃AlN ends, before relaxing and in one cell of its face, in HfAl, Hf at 1.8 Å, N at 2.2 Å, Hf at 2.6 Å", "YH₂ ends, before relaxing and in one cell of its face, in H, Y at 0.7 Å, H at 1.5 Å, H at 3.0 Å"], "other_endings": ["in the same DFT with Hf₃AlN ending in Hf, N at 0.4 Å, Hf at 0.7 Å, HfAl at 2.6 Å, which ranks 0.07 J/m² behind: contact potential −0.87 eV and work of separation 1.77 J/m² (its joined cell's furthest atom, of H, moved 0.57 Å)", "another pair of endings ties with the first, in this ranking or in the potential's alone, so its values could have come first"], "bonding": "shortest distance across 1.93 Å (H–Hf, the film's atom first); contacts within 1.17 times their covalent radii and 0.7 Å of both atoms' shortest: H–Hf 5.4 per nm² at 1.93–2.10 Å, Y–Al 10.7 per nm² at 2.97–3.50 Å", "structure": {"cell_A": [[-6.59, 0.0, 0.0], [0.0, -11.325, 0.0], [0.0, 0.0, 38.4]], "symbols": "Hf N Hf Hf Al Hf N Hf Hf Al Hf N Hf Hf Al Hf N Hf Hf Al Hf N Hf Hf Al Hf N Hf Hf Al Hf N Hf Hf Al Hf N Hf Hf Al Hf N Hf Hf Al Hf N Hf Hf Al Hf N Hf Hf Al Hf N Hf Hf Al H Y H H Y H H Y H H Y H H Y H H Y H H Y H H Y H H Y H H Y H H Y H H Y H H Y H H Y H H Y H H Y H H Y H H Y H H Y H H Y H H Y H H Y H H Y H H Y H", "substrate_atoms": 60, "positions_from_the_learned_potential_A": [[-1.64, -1.48, 7.28], [-4.94, -5.73, 7.43], [-3.3, -4.23, 7.88], [-3.29, -0.46, 9.76], [-1.64, -2.82, 9.74], [-3.3, -4.2, 11.61], [-4.94, -5.66, 11.97], [-1.65, -1.46, 12.34], [-1.66, -5.19, 14.18], [-3.3, -2.87, 14.19], [-1.65, -1.47, 16.06], [-4.91, -5.67, 16.39], [-3.26, -4.16, 16.82], [-3.37, -0.67, 18.53], [-1.4, -2.87, 18.71], [-6.59, -7.14, 7.28], [-3.3, -0.06, 7.43], [-1.65, -9.89, 7.88], [-1.65, -6.13, 9.76], [-6.58, -8.48, 9.74], [-1.65, -9.86, 11.61], [-3.29, 0.0, 11.97], [-6.59, -7.12, 12.34], [-0.01, -10.86, 14.18], [-1.66, -8.53, 14.18], [-6.58, -7.12, 16.0], [-3.32, -0.03, 16.37], [-1.71, -9.86, 16.73], [-1.6, -6.15, 18.56], [-6.56, -8.48, 18.48], [-4.94, -1.48, 7.28], [-1.65, -5.73, 7.43], [-0.0, -4.23, 7.88], [-6.59, -0.46, 9.76], [-4.94, -2.82, 9.74], [-0.0, -4.2, 11.61], [-1.65, -5.66, 11.97], [-4.94, -1.46, 12.34], [-4.92, -5.2, 14.18], [-6.59, -2.86, 14.17], [-4.97, -1.48, 16.07], [-1.63, -5.66, 16.37], [-6.56, -4.23, 16.67], [-0.1, -0.26, 18.55], [-5.13, -2.92, 18.78], [-3.29, -7.14, 7.28], [-0.0, -0.06, 7.43], [-4.94, -9.89, 7.88], [-4.94, -6.13, 9.76], [-3.29, -8.48, 9.74], [-4.94, -9.86, 11.61], [0.0, 0.0, 11.97], [-3.29, -7.12, 12.34], [-3.3, -10.89, 14.18], [-4.92, -8.53, 14.18], [-3.28, -7.13, 16.1], [-0.03, -0.0, 16.37], [-4.94, -9.88, 16.7], [-4.84, -6.1, 18.58], [-3.38, -8.61, 18.81], [-1.73, -8.76, 31.12], [-6.13, -8.76, 30.23], [-0.64, -10.65, 29.61], [-6.13, -8.77, 28.04], [-0.65, -10.66, 27.31], [-1.75, -8.77, 26.59], [-0.63, -10.66, 25.05], [-1.72, -8.77, 24.34], [-6.11, -8.78, 23.59], [-1.53, -8.73, 22.06], [-5.95, -8.88, 21.33], [-0.39, -10.84, 20.51], [-1.73, -1.21, 31.12], [-6.13, -1.21, 30.23], [-0.64, -3.1, 29.61], [-6.13, -1.22, 28.04], [-0.65, -3.11, 27.31], [-1.75, -1.22, 26.59], [-0.65, -3.11, 25.04], [-1.75, -1.22, 24.34], [-6.13, -1.25, 23.65], [-1.73, -1.14, 22.11], [-6.08, -1.33, 21.43], [-0.75, -3.09, 21.97], [-5.02, -10.64, 31.12], [-2.83, -10.65, 30.23], [-3.94, -1.21, 29.61], [-2.84, -10.65, 28.04], [-3.94, -1.22, 27.31], [-5.04, -10.66, 26.59], [-3.93, -1.23, 25.05], [-5.02, -10.67, 24.34], [-2.81, -10.65, 23.61], [-4.99, -10.76, 22.1], [-2.66, -10.57, 21.35], [-3.72, -1.03, 20.56], [-1.73, -4.98, 31.12], [-6.13, -4.99, 30.23], [-0.64, -6.87, 29.61], [-6.13, -4.99, 28.04], [-0.65, -6.88, 27.31], [-1.75, -4.99, 26.59], [-0.66, -6.88, 25.05], [-1.79, -5.0, 24.35], [-6.2, -4.99, 23.6], [-1.96, -5.01, 22.12], [-6.35, -4.92, 21.31], [-1.06, -6.49, 20.48], [-5.02, -3.09, 31.12], [-2.83, -3.1, 30.23], [-3.94, -4.99, 29.61], [-2.84, -3.1, 28.04], [-3.94, -5.0, 27.31], [-5.04, -3.11, 26.59], [-3.96, -5.0, 25.05], [-5.02, -3.13, 24.35], [-2.86, -3.09, 23.58], [-4.98, -3.17, 22.1], [-2.92, -3.1, 21.27], [-4.3, -5.31, 20.43], [-5.02, -6.87, 31.12], [-2.83, -6.88, 30.23], [-3.94, -8.76, 29.61], [-2.84, -6.88, 28.04], [-3.94, -8.77, 27.31], [-5.04, -6.88, 26.59], [-3.93, -8.77, 25.04], [-5.09, -6.87, 24.35], [-2.88, -6.89, 23.68], [-5.24, -6.85, 22.09], [-2.99, -6.9, 21.45], [-3.88, -8.82, 22.07]], "relaxed_positions_A": [[-1.64, -1.48, 7.28], [-4.94, -5.73, 7.43], [-3.3, -4.23, 7.88], [-3.29, -0.46, 9.76], [-1.64, -2.82, 9.74], [-3.3, -4.2, 11.61], [-4.94, -5.66, 11.97], [-1.65, -1.46, 12.34], [-1.65, -5.16, 14.17], [-3.31, -2.85, 14.21], [-1.67, -1.43, 16.06], [-4.9, -5.66, 16.37], [-3.26, -4.13, 16.82], [-3.36, -0.63, 18.57], [-1.42, -2.8, 18.61], [-6.59, -7.14, 7.28], [-3.3, -0.06, 7.43], [-1.65, -9.89, 7.88], [-1.65, -6.13, 9.76], [-6.58, -8.48, 9.74], [-1.65, -9.86, 11.61], [-3.29, 0.0, 11.97], [-6.59, -7.12, 12.34], [-0.0, -10.84, 14.19], [-1.66, -8.53, 14.18], [-6.58, -7.12, 16.0], [-3.32, 0.01, 16.39], [-1.71, -9.84, 16.77], [-1.57, -6.08, 18.5], [-6.6, -8.4, 18.55], [-4.94, -1.48, 7.28], [-1.65, -5.73, 7.43], [-0.0, -4.23, 7.88], [-6.59, -0.46, 9.76], [-4.94, -2.82, 9.74], [-0.0, -4.2, 11.61], [-1.65, -5.66, 11.97], [-4.94, -1.46, 12.34], [-4.93, -5.17, 14.18], [-6.59, -2.84, 14.19], [-4.96, -1.44, 16.1], [-1.63, -5.65, 16.34], [-6.55, -4.22, 16.69], [-0.11, -0.23, 18.58], [-5.11, -2.9, 18.76], [-3.29, -7.14, 7.28], [-0.0, -0.06, 7.43], [-4.94, -9.89, 7.88], [-4.94, -6.13, 9.76], [-3.29, -8.48, 9.74], [-4.94, -9.86, 11.61], [0.0, 0.0, 11.97], [-3.29, -7.12, 12.34], [-3.31, -10.85, 14.19], [-4.93, -8.53, 14.19], [-3.28, -7.11, 16.07], [-0.03, 0.01, 16.38], [-4.95, -9.82, 16.76], [-4.86, -6.14, 18.54], [-3.33, -8.6, 18.85], [-1.56, -8.82, 31.12], [-5.96, -8.83, 30.23], [-0.48, -10.71, 29.61], [-5.97, -8.83, 28.04], [-0.48, -10.72, 27.31], [-1.58, -8.83, 26.59], [-0.46, -10.72, 25.06], [-1.51, -8.83, 24.34], [-5.92, -8.85, 23.6], [-1.33, -8.73, 22.03], [-5.72, -8.97, 21.33], [-0.24, -10.86, 20.55], [-1.56, -1.27, 31.12], [-5.96, -1.28, 30.23], [-0.48, -3.16, 29.61], [-5.97, -1.28, 28.04], [-0.48, -3.17, 27.31], [-1.58, -1.28, 26.59], [-0.48, -3.17, 25.03], [-1.59, -1.25, 24.36], [-5.97, -1.33, 23.67], [-1.59, -1.24, 22.11], [-5.91, -1.37, 21.43], [-0.62, -3.14, 21.53], [-4.86, -10.71, 31.12], [-2.67, -10.72, 30.23], [-3.77, -1.27, 29.61], [-2.67, -10.72, 28.04], [-3.77, -1.28, 27.31], [-4.88, -10.72, 26.59], [-3.76, -1.29, 25.06], [-4.87, -10.75, 24.36], [-2.64, -10.7, 23.62], [-4.78, -10.84, 22.11], [-2.46, -10.64, 21.38], [-3.62, -1.04, 20.61], [-1.56, -5.04, 31.12], [-5.96, -5.05, 30.23], [-0.48, -6.94, 29.61], [-5.97, -5.05, 28.04], [-0.48, -6.95, 27.31], [-1.58, -5.06, 26.59], [-0.5, -6.94, 25.06], [-1.63, -5.07, 24.38], [-6.03, -5.04, 23.62], [-1.83, -5.03, 22.23], [-6.2, -5.01, 21.34], [-1.47, -5.65, 20.38], [-4.86, -3.16, 31.12], [-2.67, -3.16, 30.23], [-3.77, -5.05, 29.61], [-2.67, -3.17, 28.04], [-3.77, -5.06, 27.31], [-4.88, -3.17, 26.59], [-3.79, -5.07, 25.07], [-4.83, -3.2, 24.37], [-2.67, -3.14, 23.6], [-4.85, -3.25, 22.1], [-2.79, -3.09, 21.28], [-4.23, -5.47, 20.41], [-4.86, -6.93, 31.12], [-2.67, -6.94, 30.23], [-3.77, -8.82, 29.61], [-2.67, -6.94, 28.04], [-3.77, -8.83, 27.31], [-4.88, -6.94, 26.59], [-3.76, -8.84, 25.04], [-4.94, -6.92, 24.37], [-2.72, -6.96, 23.7], [-5.02, -6.92, 22.11], [-2.82, -6.91, 21.48], [-3.65, -8.87, 22.02]], "largest_force_eV_per_A": 0.071}, "notes_on_the_results": {"warnings": ["The joined cell has rearranged, moving an atom of H in YH₂ by 1.7 Å, and another search could end elsewhere."]}, "run_times": ["structure search with the learned potential PET-MAD and D3 (132 atoms): 218 s on 16 vCPUs (Intel Xeon).", "r²SCAN+rVV10 relaxation of a slab in our DFT code, 5 runs (60 to 132 atoms): 69 to 625 s each on 16 vCPUs (AMD EPYC, Intel Xeon).", "r²SCAN+rVV10 single point of a slab in our DFT code, 5 runs (60 to 132 atoms): 36 to 607 s each on 16 vCPUs (AMD EPYC, Intel Xeon)."]}